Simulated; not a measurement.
{"formula": "Pb4Fe3O8Cl", "space_group": "P4/mmm", "property": "orbital make-up of the electronic states", "method": {"name": "r²SCAN+U (U = 2.5 eV on Fe), with Löwdin's projections of the states", "program": "our DFT code", "known_error": "In our tests on eleven compounds of Cr to Ni, VASP's U, which acts on other orbitals than our DFT code's, gave the d states 1 to 9 points more of the valence edge, in one made the lowest empty state another band's, and moved the d states' centre up by up to 0.4 eV and the anion's p down by up to 0.6 in the five where those were compared, while another choice of orbitals often changes a share by 10 to 60% of itself."}, "notes": ["Our DFT code projects the states on free atoms' orbitals, made orthogonal by Löwdin's method, and our own script averages over energy, so counts and shares are approximate.", "A shell's centre is the mean energy of the middle 80% of its filled states, over all its element's atoms, and its marks are the means around their 10% and 90% points. Its count includes its share of the bonds, so a formally empty shell has one too.", "What a shell has below the lowest energy that is counted, as in the 2s bands of N, O and F, is left out, so its count can be short.", "Energies are from the valence-band top, and states are counted down to −12 eV, or −17 for Pb 6s. A shell may have gaps between its marks, so its centre is a mean and needn't be a level. Weight in a distant band can pull a mark far out, and the centre too.", "The U lowers the filled states of the shell that it acts on and raises the empty ones, so these figures depend on its size.", "The shares of the highest filled and the lowest empty state are means over any states that are degenerate with them. Those within 0.3 eV can differ, since a flatter band nearby can outweigh that state.", "The rest of the states lies in shells that aren't named, such as most elements' outer s, or in no orbital, as between the atoms. Most metals' empty p shells aren't projected on, so their neighbours' counts and shares take in part of that weight.", "These states are calculated without spin–orbit coupling, which would split Pb 6p.", "The remaining notes are on the crystal's structure and ground state.", "In our tests on oxides, the gap in r²SCAN with a U missed measured ones by 0.5 eV on average, and was about as often too wide as too narrow.", "With spin–orbit coupling a gap in r²SCAN+U is usually too narrow, so it needn't be nearer the real one than the gap without.", "r²SCAN+U can choose the wrong magnetic order, or give one to a crystal that really has none."], "caution": "The crystal's structure or ground state is in some doubt; see the notes after the results.", "values": {"filled_shells": {"Pb 6s": {"electrons_per_atom": 1.8, "centre_eV": -5.97, "lower_mark_eV": -8.0, "upper_mark_eV": -0.9}, "Pb 6p": {"electrons_per_atom": 1.0, "centre_eV": -3.15, "lower_mark_eV": -5.6, "upper_mark_eV": -1.2}, "Fe 3d": {"electrons_per_atom": 5.7, "centre_eV": -5.58, "lower_mark_eV": -7.1, "upper_mark_eV": -1.7}, "O 2p": {"electrons_per_atom": 5.1, "centre_eV": -2.73, "lower_mark_eV": -6.1, "upper_mark_eV": -0.9}, "Cl 3p": {"electrons_per_atom": 5.5, "centre_eV": -2.15, "lower_mark_eV": -3.6, "upper_mark_eV": -0.9}}, "shares_within_0.3_eV_of_the_valence_band_top_percent": {"O 2p": 50, "Cl 3p": 21, "Pb 6s": 15, "Fe 3d": 7, "Pb 6p": 4, "the rest": 2}, "shares_within_0.3_eV_of_the_conduction_band_bottom_percent": {"Fe 3d": 84, "O 2p": 8, "Pb 6p": 5, "the rest": 2}, "shares_of_the_highest_filled_state_percent": {"O 2p": 40, "Cl 3p": 31, "Pb 6s": 22, "Pb 6p": 5, "Fe 3d": 1, "the rest": 1}, "shares_of_the_lowest_empty_state_percent": {"Pb 6p": 70, "Fe 3d": 9, "O 2p": 3, "the rest": 17}}, "structure": {"cell": {"a": 3.926, "c": 15.362}, "sites": [["Pb", "2g", 0, 0, 0.1155], ["Pb", "2g", 0, 0, 0.3781], ["Fe", "1c", 0.5, 0.5, 0], ["Fe", "2h", 0.5, 0.5, 0.2552], ["O", "2f", 0, 0.5, 0], ["O", "2h", 0.5, 0.5, 0.1339], ["O", "4i", 0, 0.5, 0.2871], ["Cl", "1d", 0.5, 0.5, 0.5]], "relaxed_in": "r²SCAN+U (U = 2.5 eV on Fe)", "starting_structure": "a calculated one from the Materials Project"}, "ground_state": {"method": "r²SCAN+U", "program": "our DFT code", "energy_above_hull_meV_per_atom": 19, "magnetic_order": "antiferromagnetic"}, "notes_on_the_results": {"notes": ["The remaining notes are on the crystal's structure and ground state.", "The ground state's band edges weren't searched for again with spin–orbit coupling, so its gap with that may be too wide."]}, "run_times": {"this_property": ["Our DFT code, r²SCAN+U single point with density of states (32 atoms, 5×5×5 k-mesh, 10×10×10 k-mesh for the density of states, spin-polarised): 3.1 min on 16 vCPUs (AMD EPYC)."]}}